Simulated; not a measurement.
{"formula": "Li4Sc3NpSe8", "space_group": "R-3m", "property": "effective masses", "method": {"name": "r²SCAN without spin–orbit coupling or phonons, as the bare bands' conductivity masses, averaged over each edge's carriers at 300 K", "program": "The DFT code and BoltzTraP2 26.3.1", "known_error": "We have no test on magnets or on f bands, whose masses depend strongly on the functional."}, "notes": ["A carrier's mass is the harmonic mean over directions.", "The distance to the next band is the least at one k-point, among the states within 0.1 eV of the edge.", "The masses are averaged over magnetic domains.", "The moments are held in their order, which a real crystal may have lost at 300 K. Another order, even of nearly the same energy, can halve or double a heavy mass.", "The calculated cell is nearly 8 copies of a smaller one. That folds the bands, so the next band can be the same one, brought from another wavevector.", "In reality an actinide's 5f bands are much changed by spin–orbit coupling and by correlation, which are left out, so the figures for any edge that is made of them are only a rough guide.", "The remaining notes are on the crystal's structure and ground state.", "A partly filled 5f shell has several states in r²SCAN, and a calculation can end in one that is up to 0.1 eV per atom above the lowest, with another gap and another ranking of the magnetic orders.", "The ground state's moments on neptunium are the spins alone, without the orbital moments that spin–orbit coupling brings. The real moments on neptunium, and their order, may be quite different, or they may vanish.", "r²SCAN puts the filled 5f levels of neptunium too high and the empty ones too low, so the real gap may be much wider than r²SCAN's.", "The ground state's band edges weren't searched for again with spin–orbit coupling, so its gap with that may be too wide. The ground state's two gaps alone don't show whether spin–orbit coupling has inverted the bands.", "With spin–orbit coupling a gap in r²SCAN is usually too narrow, unless the bands are inverted, so it needn't be nearer the real one than the gap without.", "r²SCAN can choose the wrong magnetic order, or give one to a crystal that really has none."], "caution": "Some of these results are doubtful; see the notes after them.", "values": {"electron_mass_mₑ": 0.66, "electron_masses_by_direction_mₑ": {"in the ab plane": 0.57, "along c": 0.97}, "electron_density_of_states_mass_mₑ": 1.1, "effective_density_of_conduction_states_at_300_K_per_cm3": 2.9e+19, "distance_to_the_next_conduction_band_of_its_spin_eV": 0.0, "hole_mass_mₑ": 0.99, "hole_masses_by_direction_mₑ": {"in the ab plane": 0.67, "along c": 12}, "hole_density_of_states_mass_mₑ": 2.8, "effective_density_of_valence_states_at_300_K_per_cm3": 1.2e+20, "distance_to_the_next_valence_band_of_its_spin_eV": 0.09}, "structure": {"cell": {"a": 7.895, "c": 19.258}, "sites": [["Li", "3a", 0, 0, 0], ["Li", "9e", 0.5, 0, 0], ["Sc", "9d", 0.5, 0, 0.5], ["Np", "3b", 0, 0, 0.5], ["Se", "6c", 0, 0, 0.2463], ["Se", "18h", 0.1584, 0.8416, 0.0845]], "relaxed_in": "r²SCAN", "starting_structure": "a calculated one from the Alexandria database"}, "ground_state": {"method": "r²SCAN", "program": "dft", "energy_above_hull_meV_per_atom": 22, "magnetic_order": "antiferromagnetic"}, "notes_on_the_results": {"notes": ["Spin–orbit coupling, which is left out, takes much of r²SCAN's gap, so the real masses may be far from these, and even several times lighter.", "The gap of these bands, 0.58 eV, is well under HSE06's, 1.44, so their edges may be other states than the real ones, or have other shapes."]}, "run_times": {"this_property": ["r²SCAN single point with band energies, 6 runs (32 atoms, 64 k-points, spin-polarised): from 2.7 min (bands at 28 k-points) to 11 min (bands at 262 k-points) on 16 vCPUs (Intel Xeon), summing to 50 min.", "BoltzTraP2, band interpolation and Boltzmann transport (32 atoms, 16 bands, 694 irreducible k-points): 13 s on 4 vCPUs (AMD EPYC).", "Together these used 13 vCPU-hours."]}}